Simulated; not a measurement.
{"formula": "Nd2Ir2O7", "space_group": "Fd-3m", "property": "orbital make-up of the electronic states", "method": {"name": "r²SCAN, with Löwdin's projections of the states", "program": "our DFT code", "known_error": "In our tests on 61 crystals, our DFT code and VASP agreed within 0.05 eV on a centre and 1 point on a share nine times in ten, but another choice of orbitals often changes a share by 10 to 60% of itself, and typically moves a centre by 0.1 eV, or by 0.3 for an early metal's d and 0.7 for a metal's p."}, "notes": ["Our DFT code projects the states on free atoms' orbitals, made orthogonal by Löwdin's method, and our own script averages over energy, so counts and shares are approximate.", "A shell's centre is the mean energy of the middle 80% of its filled states, over all its element's atoms, and its marks are the means around their 10% and 90% points. Its count includes its share of the bonds, so a formally empty shell has one too.", "What a shell has below the lowest energy that is counted, as in the 2s bands of N, O and F, is left out, so its count can be short.", "Energies are from the Fermi level, and states are counted down to −12 eV. A shell may have gaps between its marks, so its centre is a mean and needn't be a level. Weight in a distant band can pull a mark far out, and the centre too.", "Densities of states are of both spins, and are converged to about 5%, except beside narrow peaks and in dips. Those at the Fermi level are averaged over about 0.1 eV, so beside a steep edge they take in its tail.", "The rest of the states lies in shells that aren't named, such as most elements' outer s, or in no orbital, as between the atoms. Most metals' empty p shells aren't projected on, so their neighbours' counts and shares take in part of that weight.", "The d shell of Nd is wide enough to take in part of the neighbours' states, so its weight in the filled states and at the Fermi level can be too high.", "These states are calculated without spin–orbit coupling, which would split Ir 5d.", "The remaining notes are on the crystal's structure and ground state.", "Nd is calculated as trivalent, with its 4f electrons held in the core, so their moment and levels are left out. Its PAW file is pslibrary's, regenerated with an added f projector that was set by agreement with VASP.", "Without a U, r²SCAN can turn an insulating oxide or halide with moments into a metal.", "The ground state's values with spin–orbit coupling are our DFT code's without it, plus the changes that VASP finds in r²SCAN, since our DFT code can't add it with our PAW files that hold 4f electrons in the core.", "The magnetic orders were compared without spin–orbit coupling, which is strong on Ir, and can change which is lowest.", "r²SCAN can give a metal moments that are too large, or that the real one lacks, and can choose the wrong order."], "caution": "The crystal's structure or ground state is in some doubt; see the notes after the results.", "structure": {"origin_choice": 2, "cell": {"a": 10.39}, "sites": [["Nd", "16c", 0, 0, 0], ["Ir", "16d", 0.5, 0.5, 0.5], ["O", "8a", 0.125, 0.125, 0.125], ["O", "48f", 0.4187, 0.125, 0.125]], "relaxed_in": "r²SCAN", "starting_structure": "a calculated one from the Materials Project"}, "values": {"filled_shells": {"Nd 5d": {"electrons_per_atom": 1.2, "centre_eV": -4.67, "lower_mark_eV": -6.5, "upper_mark_eV": -2.3}, "Ir 5d": {"electrons_per_atom": 6.7, "centre_eV": -3.2, "lower_mark_eV": -7.1, "upper_mark_eV": -0.4}, "O 2p": {"electrons_per_atom": 4.9, "centre_eV": -4.38, "lower_mark_eV": -6.9, "upper_mark_eV": -2.0}}, "states_at_the_fermi_level_per_eV_per_atom": 0.2, "mean_states_per_eV_per_atom_in_ranges_from_the_fermi_level": {"−1.5 to 0 eV": 0.59, "−0.3 to 0 eV": 0.44, "0 to 0.3 eV": 0.18, "0 to 1.5 eV": 0.12}, "shares_at_the_fermi_level_percent": {"Ir 5d": 61, "O 2p": 34, "Nd 5d": 2, "the rest": 2}, "states_at_the_fermi_level_per_eV_per_atom_of_its_element": {"Nd 5d": 0.023, "Ir 5d": 0.67, "O 2p": 0.11}}, "ground_state": {"method": "r²SCAN", "program": "our DFT code", "energy_above_hull_meV_per_atom": 0, "magnetic_order_without_4f_moments": "antiferromagnetic"}, "notes_on_the_results": {"notes": ["Within 1.5 eV of the Fermi level the density of states, per eV and atom and averaged over about 0.1 eV, is highest (0.97) at −0.70 eV. It stays above half of that from −1.08 to −0.23 eV. Within 1.5 eV of the Fermi level it is lowest (0.000) at +1.35 eV.", "The remaining notes are on the crystal's structure and ground state.", "The Ir ions lie on a symmetry axis and, by a rough count from the net moment, may have their d level partly filled, and no run started from a Jahn–Teller distortion that alternates from ion to ion. So r²SCAN could have missed a gap that needs such a distortion, or an order of the orbitals or charges.", "In its magnetic order, a distortion strains the crystal by up to 0.3%, which is averaged out in the structure that is given.", "Spin–orbit coupling takes the ground state's density of states at the Fermi level from 0.20 to 0.33 per eV per atom.", "Spin–orbit coupling takes the ground state's largest spin moment from 0.46 to 0.29 μB, as VASP has it in r²SCAN."]}, "run_times": {"this_property": ["Our DFT code, r²SCAN single point with density of states (44 atoms, 6×6×6 k-mesh, 11×11×11 k-mesh for the density of states, spin-polarised): 4.5 min on 16 vCPUs (Intel Xeon)."]}}